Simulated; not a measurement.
{"formula": "C12H26N8O10Pt", "space_group": "P-1", "property": "effective masses", "method": {"name": "r²SCAN+rVV10 without spin–orbit coupling or phonons, as the bare bands' conductivity masses, averaged over each edge's carriers at 300 K", "program": "The DFT code and BoltzTraP2 26.3.1"}, "notes": ["A carrier's mass is the harmonic mean over directions.", "The distance to the next band is the least at one k-point, among the states within 0.1 eV of the edge.", "A density-of-states mass gives the effective density of states at 300 K, and can lie under the conductivity mass where a band isn't parabolic.", "Values are capped at 50 mₑ. A heavier mass is only rough, and the interpolation's noise can make it far too light.", "Coordinates of k are in the reciprocal axes of the conventional cell.", "The remaining notes are on the crystal's structure and ground state.", "In a crystal of molecules, the gap in r²SCAN+rVV10 was typically 35 to 45% narrower than by G₀W₀ in our tests.", "With spin–orbit coupling a gap in r²SCAN+rVV10 is usually too narrow, so it needn't be nearer the real one than the gap without."], "caution": "The crystal's structure or ground state is in some doubt; see the notes after the results.", "values": {"electron_mass_mₑ": 3.6, "electron_masses_by_direction_mₑ": {"at 8° from b": 2.0, "at 9° from a": 3.5, "at 4° from the normal to the ab plane": 20}, "electron_density_of_states_mass_mₑ": 4.1, "effective_density_of_conduction_states_at_300_K_per_cm3": 2.1e+20, "conduction_bottom_at": "Γ", "distance_to_the_next_conduction_band_eV": 0.16, "hole_mass_mₑ": 13, "hole_masses_by_direction_mₑ": {"at 19° from [101]": 7.4, "at 15° from [1−1−1]": 14, "at 18° from [11−1]": "over 50"}, "hole_density_of_states_mass_mₑ": 11, "effective_density_of_valence_states_at_300_K_per_cm3": 9.4e+20, "valence_top_at": "zone-boundary point k = (0.5, 0, 0)", "distance_to_the_next_valence_band_eV": 0.0}, "structure": {"cell": {"a": 7.303, "b": 7.386, "c": 10.587, "alpha": 69.54, "beta": 73.81, "gamma": 73.94}, "sites": [["Pt", "1a", 0, 0, 0], ["C", "2i", 0.0223, 0.7434, 0.6212], ["C", "2i", 0.0764, 0.7037, 0.4942], ["C", "2i", 0.1647, 0.1585, 0.3423], ["C", "2i", 0.2401, 0.1007, 0.2135], ["C", "2i", 0.2294, 0.148, 0.5553], ["C", "2i", 0.2786, 0.6026, 0.4487], ["O", "2i", 0.2869, 0.5869, 0.8649], ["O", "2i", 0.2866, 0.8892, 0.9451], ["O", "2i", 0.3494, 0.0977, 0.6311], ["O", "2i", 0.4608, 0.2914, 0.8844], ["O", "2i", 0.4023, 0.4667, 0.1447], ["N", "2i", -0.0499, 0.7331, 0.1336], ["N", "2i", 0.0449, 0.2439, 0.5913], ["N", "2i", 0.2851, 0.1078, 0.4303], ["N", "2i", 0.4506, 0.4711, 0.8679], ["H", "2i", 0.041, 0.2748, 0.7687], ["H", "2i", 0.1866, 0.2822, 0.8624], ["H", "2i", 0.1631, -0.0096, 0.2172], ["H", "2i", 0.1241, 0.6997, 0.6888], ["H", "2i", 0.0481, 0.618, 0.1066], ["H", "2i", 0.2845, 0.5376, 0.3694], ["H", "2i", 0.3002, 0.7826, 0.9035], ["H", "2i", 0.2108, 0.2273, 0.1249], ["H", "2i", 0.3958, 0.0405, 0.1987], ["H", "2i", 0.3327, 0.4898, 0.536], ["H", "2i", 0.3752, 0.7091, 0.4052], ["H", "2i", 0.3583, 0.8289, 1.0217], ["H", "2i", 0.4282, 0.0331, 0.4055]], "relaxed_in": "r²SCAN+rVV10", "starting_structure": "a measured one from the Crystallography Open Database"}, "ground_state": {"method": "r²SCAN+rVV10", "program": "dft", "energy_above_hull_meV_per_atom": 275, "magnetic_order": "none"}, "notes_on_the_results": {"notes": ["Holes, whose edge lies at the zone-boundary point k = (0.5, 0, 0): 7.43 mₑ at 19° from [101], 14.3 at 15° from [1−1−1] and 55 at 18° from [11−1], with a harmonic mean of 13.5. Their density-of-states mass, with all bands and valleys, is 11.2 mₑ. At the edge's own wavevector, the next band lies 0.12 eV lower. Among the states within 0.1 eV of the edge, that vertical distance falls to zero.", "The remaining notes are on the crystal's structure and ground state.", "The crystal's relaxation moved far from the starting structure.", "Its volume ends 8% smaller than in the measured structure from which it began. The calculation leaves out thermal and zero-point expansion."], "on_the_method": {"known_error": "We have no test on crystals of molecules or on bands as narrow as its electrons' and holes', whose masses depend strongly on the functional, and whose real carriers often hop as small polarons."}}, "run_times": {"this_property": ["r²SCAN+rVV10 single point with band energies, 6 runs (57 atoms, 24 k-points): from 8 s (bands at 1 k-point) to 46 s (bands at 320 k-points) on 16 vCPUs, summing to 3.0 min.", "BoltzTraP2, band interpolation and Boltzmann transport (57 atoms, 10 bands, 355 irreducible k-points): 7 s on 4 vCPUs (AMD EPYC).", "Together these used 48 vCPU-minutes."]}}